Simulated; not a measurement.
{"formula": "In4SnS4", "space_group": "Pa-3", "property": "Bader charges", "method": {"name": "r²SCAN+rVV10, with Bader's analysis of the density", "program": "our DFT code", "known_error": "In our tests on over 100 crystals, our DFT code's and VASP's mean charges of an element differed by 0.01 e in the median, and by about 0.3 e at most, in perchlorates, where our DFT code's match a calculation with all the electrons."}, "notes": ["Sites are numbered by element in the order of the structure's list, and are given only where an element's atoms differ by 0.05 e or more.", "A Bader charge is not an oxidation state: in a salt it's usually smaller, and in an alloy it also counts how the atoms share the space.", "Our own script averages the atoms' charges, and gives any maximum of the density on a bond between two like atoms of a non-metal or metalloid to those atoms.", "The values leave out spin–orbit coupling.", "The remaining notes are on the crystal's structure and ground state.", "The gap in r²SCAN+rVV10 is typically 20 to 30% too narrow, by our tests."], "values": {"mean_charges_e": {"In": 0.98, "Sn": -0.08, "S": -0.96}, "charges_of_unlike_sites_e": {"S1": -0.91, "S2": -0.97}, "mean_basin_volumes_Å3": {"In": 21.5, "Sn": 32.3, "S": 30.2}}, "structure": {"cell": {"a": 12.416}, "sites": [["In", "8c", 0.2287, 0.2287, 0.2287], ["In", "24d", 0.0267, 0.5676, 0.7304], ["Sn", "8c", 0.0995, 0.0995, 0.0995], ["S", "8c", 0.4248, 0.4248, 0.4248], ["S", "24d", 0.073, 0.741, 0.176]], "relaxed_in": "r²SCAN+rVV10", "starting_structure": "a calculated one from the Materials Project"}, "ground_state": {"method": "r²SCAN+rVV10", "program": "our DFT code", "energy_above_hull_meV_per_atom": 0, "magnetic_order": "none"}, "run_times": {"this_property": ["Our DFT code, r²SCAN+rVV10 single point with Bader charges (72 atoms, 3×3×3 k-mesh): 54 s on 16 vCPUs (AMD EPYC)."]}}